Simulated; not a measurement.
{"formula": "La3AgGa2", "space_group": "P4/mmm", "property": "plasma frequency and Fermi velocity", "method": {"name": "r²SCAN", "program": "The DFT code and BoltzTraP2 26.3.1", "known_error": "In our tests on 28 metals, its plasma frequencies missed the measured ones by 13% in the median and were mostly too high, most of all in the magnets Fe and FeSn, at 1.7 and 2.6 times the measured."}, "notes": ["BoltzTraP2 interpolated the bands from 140 irreducible k-points. The sums over the Fermi surface are at 300 K, without spin–orbit coupling. The plasma frequency is Drude's, unscreened. All electrons are taken to have one mean free path λ, which isn't calculated. Correlations that make electrons heavier are left out."], "structure": {"cell": {"a": 3.703, "c": 11.86}, "sites": [["La", "1a", 0, 0, 0], ["La", "2g", 0, 0, 0.3262], ["Ag", "1d", 0.5, 0.5, 0.5], ["Ga", "2h", 0.5, 0.5, 0.1705]], "relaxed_in": "r²SCAN", "starting_structure": "a calculated one from the Alexandria database"}, "values": {"plasma_frequency_eV": 3.34, "rms_fermi_velocity_1e5_m_per_s": 4.02, "resistivity_times_mean_free_path_1e-16_ohm_m2": 21.5, "lowest_plasma_frequency_eV": 3.0, "highest_plasma_frequency_eV": 3.5, "resistivity_times_mean_free_path_along_best_axis_1e-16_ohm_m2": 18.7, "resistivity_times_mean_free_path_along_worst_axis_1e-16_ohm_m2": 30.5}, "ground_state": {"method": "r²SCAN", "program": "dft", "energy_above_hull_meV_per_atom": 45, "magnetic_order": "none"}, "notes_on_the_results": {"notes": ["The plasma frequency is 3.50 eV in the ab plane and 3.00 along c, with a root mean square of 3.34. On their own k-mesh, these sums have 0.72 states per eV and atom at the Fermi level.", "The resistivity times λ is 18.7 × 10⁻¹⁶ Ω m² in the ab plane and 30.5 along c, with a harmonic mean of 21.5."]}, "run_times": {"this_property": ["r²SCAN single point with band energies, 2 runs (6 atoms, 288 k-points): 18 s (bands at 60 k-points) and 21 s (bands at 140 k-points) on 4 vCPUs (AMD EPYC).", "r²SCAN single point with band energies (6 atoms, 288 k-points, bands at 320 k-points): 14 s on 16 vCPUs (AMD EPYC).", "BoltzTraP2, band interpolation and Boltzmann transport, 2 runs (6 atoms, 7 bands): 4 s (60 irreducible k-points) and 5 s (140 irreducible k-points) on 4 vCPUs (AMD EPYC).", "Together these used 6.9 vCPU-minutes."]}}